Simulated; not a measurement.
{"material": "amorphous SiO₂/largely crystalline HfO₂ with an oxide layer of 75% Ti and 25% V", "family": "dipole layers between amorphous silica and largely crystalline hafnia", "design": {"dopant": "V", "codopant": "Ti", "share": 75}, "added_cations_1e14_per_cm2": {"Ti": 5.44, "V": 1.81}, "method": "Learned potentials made this structure. NEP89 quenched the two films, and PET-MAD relaxed them, and then, with every mass set to 25 u, melted the middle of the stack at 5000 K, held it at 3200 K for 4.5 ps, cooled it to 1400 K in 9 ps and then to 100 K, and relaxed it. r²SCAN at 500 eV (PAW, Γ point, dipole correction) then relaxed it for up to 12 steps, towards 0.12 eV/Å. Atoms tagged 0 stayed where the potentials put them, and those tagged 2 moved as one body. The undoped stacks' and crystalline oxides' values were calculated beforehand in the DFT code, with the same PAW files. A threshold shift is the vacuum step of a blank, which is the same stack with a layer of HfO₂, less this stack's.", "check_against_measurements": "This method missed its check: for six elements, differences between mean shifts were 0.32 V off, where 0.25 was allowed and predicting no change gives 0.44. That supports a large change's direction, and not its size. The other quantities are unchecked. Measured with Ti alone, in other stacks: about +0.25 V for 1 nm of its oxide (Maeng et al., Applied Physics Letters 96, 082905, 2010). No measured shift was compared for V.", "limits": "There is no silicon channel, gate metal or fixed charge, and the layer was put at the interface by hand. The potentials have no explicit long-range electrostatics. PET-MAD's energies favour large dipoles more than r²SCAN's do, so it probably exaggerates differences between layers. The slab's free faces can set its gap. The melt's height is fixed by an assumed volume for each oxide, which the added thickness mostly repeats.", "note": "This is one small glass. Its step scatters from glass to glass by 0.6 to 1.2 V, depending on the layer, so only the mean of many is a prediction. A state's shares are as the DFT code divides it among the atoms, and another division would give other shares.", "zero_of_the_shifts": "The blank only adds HfO₂ to HfO₂, which should shift nothing, yet its vacuum step lies 0.26 ± 0.05 V from that of the stack with no layer, for an unknown cause. So the zero of these shifts is unsure by about that much, and those from the blank were mostly more negative than the measured ones. This layer's mean shift is negative from the blank and positive from the stack with no layer, so the calculation doesn't show which way it moves a threshold.", "threshold_shift_of_all_cells_V": {"mean": -0.18, "standard_error": 0.066, "cells": 126, "mean_from_the_stack_with_no_layer": 0.095}, "r2SCAN": {"vacuum_step_hafnia_less_silica_eV": -1.422, "slab_gap_eV": 2.827, "highest_filled_state_shares": {"O": 0.95, "Si": 0.0, "Hf": 0.05, "Ti": 0.0, "V": 0.0}, "lowest_empty_state_shares": {"O": 0.27, "Si": 0.0, "Hf": 0.03, "Ti": 0.06, "V": 0.63}, "threshold_shift_V": -0.098, "largest_force_left_eV_per_angstrom": 0.083, "dopants": {"Ti": {"effective_coordination_number": 4.11, "oxygen_bond_angstrom": 1.853, "share_of_its_oxygens_on_Si": 0.33, "share_of_its_oxygens_on_Hf": 0.5}, "V": {"effective_coordination_number": 3.93, "oxygen_bond_angstrom": 1.711, "share_of_its_oxygens_on_Si": 0.12, "share_of_its_oxygens_on_Hf": 0.62}}, "Si_O_Si_bridges": 44, "oxygens_on_one_Si": 8, "O_O_bonds": 0}, "structure_from_the_learned_potentials": {"cell_angstrom": [10.5, 10.5, 29.0], "elements": "O Si O Si O O O Si O O Si Si O O Si Si O Si O Si O O O O O O Si O O Si Si O Si O O O O O O O O O Si O Si Si Si Si O O O O O O O O Si Si O O O O Si Si O O Si O O O O Si O O Hf O Hf O O O O O O O Hf Hf O Hf O O O O O O O O O O O Hf O Hf O O O Hf Hf O Hf O Hf O O O O Hf O O O O O Hf Hf Hf O Hf O Hf O O O O O Hf Hf O Hf Hf Hf O Hf O Hf O O O O Ti O V O O V Ti Ti O O O Ti O O Ti O Ti O O O O O", "tags": "1001101011100111000101100011100111001000000110010111100010001011001111101211211111111112221221112222222121112221222121212221111122212112222111221111111111111111111111111", "positions_angstrom": [[4.787, 3.437, 11.621], [8.084, 5.656, 6.446], [2.458, 1.23, 7.642], [9.694, 2.178, 14.83], [4.035, 6.187, 9.81], [4.621, 7.228, 5.351], [2.454, 3.032, 9.718], [8.967, 0.831, 7.03], [3.864, 6.718, 15.246], [5.847, 8.125, 10.209], [2.539, 1.71, 10.672], [7.81, 8.662, 6.647], [7.625, 8.585, 8.281], [8.271, 6.668, 10.423], [3.179, 6.598, 11.148], [6.636, 9.218, 9.371], [8.011, 5.58, 8.074], [2.859, 3.557, 5.613], [8.404, 7.239, 6.119], [7.858, 6.217, 11.939], [5.014, 1.647, 7.089], [6.608, 10.08, 15.126], [9.614, 7.234, 18.055], [6.356, 9.006, 6.015], [0.539, 3.223, 7.81], [4.599, 8.04, 7.814], [5.319, 2.082, 10.965], [9.535, 4.413, 9.996], [6.352, 6.683, 12.3], [5.016, 5.669, 5.765], [3.93, 6.607, 8.241], [7.425, 10.118, 10.479], [1.231, 7.376, 9.071], [2.039, 1.988, 12.161], [9.648, 1.973, 6.082], [4.716, 5.544, 7.343], [1.592, 0.705, 9.893], [10.43, 6.488, 8.798], [6.643, 5.344, 5.681], [5.637, 10.237, 8.604], [2.336, 6.854, 7.998], [2.965, 3.714, 7.224], [6.07, 1.26, 8.236], [3.596, 7.235, 17.803], [5.528, 7.98, 11.784], [10.417, 3.417, 6.292], [4.815, 8.59, 6.285], [9.59, 0.908, 12.087], [9.85, 0.458, 8.325], [10.123, 10.336, 10.993], [8.379, 0.12, 12.856], [4.034, 1.111, 10.722], [1.727, 7.085, 10.607], [3.967, 4.629, 5.018], [7.546, 1.38, 7.588], [0.984, 8.976, 8.89], [6.996, 10.452, 12.018], [3.644, 0.997, 6.5], [3.87, 9.921, 6.07], [9.304, 4.615, 6.061], [7.922, 4.59, 12.01], [1.226, 3.705, 5.309], [9.054, 5.796, 9.297], [9.315, 3.885, 11.511], [8.76, 9.914, 6.242], [3.258, 1.998, 5.253], [0.318, 10.342, 9.482], [6.276, 1.383, 12.056], [6.029, 2.249, 9.52], [9.011, 6.865, 12.886], [10.386, 1.53, 13.419], [2.073, 2.758, 8.177], [8.298, 5.251, 19.853], [3.177, 8.982, 22.16], [8.56, 3.674, 18.643], [0.084, 4.698, 18.765], [1.424, 7.868, 22.446], [7.721, 10.319, 17.34], [9.698, 5.617, 15.238], [6.734, 6.507, 15.471], [6.257, 2.125, 15.82], [5.756, 10.401, 18.876], [4.378, 1.808, 17.77], [3.161, 3.287, 14.229], [3.142, 1.372, 19.482], [3.194, 8.015, 19.545], [5.421, 5.042, 19.337], [10.175, 10.455, 23.548], [8.424, 4.053, 23.975], [4.922, 4.052, 23.982], [4.85, 2.301, 20.284], [8.426, 1.247, 23.923], [1.427, 9.307, 23.972], [2.928, 3.562, 18.573], [7.946, 4.551, 16.939], [1.936, 1.069, 17.489], [10.174, 8.982, 22.159], [8.423, 9.304, 23.974], [4.924, 6.495, 23.925], [3.176, 5.202, 23.551], [10.172, 1.205, 21.964], [3.177, 10.452, 23.551], [1.422, 6.496, 23.917], [5.015, 7.734, 20.337], [1.42, 1.248, 23.921], [1.255, 3.616, 17.498], [10.13, 6.37, 19.794], [2.992, 9.924, 19.412], [6.675, 10.453, 23.551], [3.177, 3.733, 22.16], [8.423, 2.617, 22.449], [8.454, 7.741, 20.303], [6.671, 3.734, 22.161], [3.176, 1.206, 21.969], [4.925, 9.303, 23.978], [5.193, 6.447, 16.698], [6.669, 6.456, 21.969], [8.449, 3.128, 14.617], [6.672, 8.984, 22.159], [0.589, 2.832, 15.418], [10.174, 6.455, 21.964], [8.423, 7.868, 22.448], [6.673, 5.202, 23.553], [8.426, 6.517, 16.437], [2.212, 0.563, 14.763], [8.664, 9.023, 18.678], [1.324, 6.88, 14.235], [5.685, 0.537, 16.95], [1.427, 4.054, 23.974], [3.176, 6.456, 21.967], [4.928, 1.246, 23.927], [1.723, 5.311, 16.598], [8.426, 6.494, 23.918], [6.613, 6.493, 19.862], [6.686, 1.233, 19.916], [10.176, 3.731, 22.159], [4.924, 7.866, 22.45], [1.426, 2.617, 22.447], [10.176, 5.202, 23.548], [10.378, 9.901, 18.775], [10.118, 1.09, 19.772], [8.519, 2.446, 20.331], [4.924, 2.615, 22.451], [6.673, 1.208, 21.967], [8.834, 8.474, 15.786], [10.012, 2.344, 18.121], [9.36, 0.782, 15.559], [4.257, 4.268, 13.132], [1.385, 2.018, 20.242], [8.164, 10.008, 15.668], [8.296, 10.47, 20.039], [4.055, 9.982, 16.416], [2.394, 10.342, 16.357], [1.831, 2.132, 13.955], [6.815, 3.718, 15.437], [1.358, 7.44, 20.209], [6.048, 9.285, 12.58], [5.189, 4.452, 16.766], [4.856, 3.573, 18.364], [5.783, 4.34, 14.07], [9.165, 2.277, 11.35], [2.201, 6.918, 15.849], [3.94, 7.832, 11.903], [10.39, 5.934, 13.658], [3.145, 5.452, 12.268], [6.755, 2.652, 18.455], [1.684, 8.791, 16.407], [6.858, 7.279, 17.984], [10.472, 4.389, 12.558]]}, "structure_after_r2SCAN": {"cell_angstrom": [10.5, 10.5, 29.0], "elements": "O Si O Si O O O Si O O Si Si O O Si Si O Si O Si O O O O O O Si O O Si Si O Si O O O O O O O O O Si O Si Si Si Si O O O O O O O O Si Si O O O O Si Si O O Si O O O O Si O O Hf O Hf O O O O O O O Hf Hf O Hf O O O O O O O O O O O Hf O Hf O O O Hf Hf O Hf O Hf O O O O Hf O O O O O Hf Hf Hf O Hf O Hf O O O O O Hf Hf O Hf Hf Hf O Hf O Hf O O O O Ti O V O O V Ti Ti O O O Ti O O Ti O Ti O O O O O", "tags": "1001101011100111000101100011100111001000000110010111100010001011001111101211211111111112221221112222222121112221222121212221111122212112222111221111111111111111111111111", "positions_angstrom": [[4.662, 3.358, 11.673], [8.084, 5.656, 6.446], [2.458, 1.23, 7.642], [9.688, 1.622, 14.839], [4.031, 6.143, 9.802], [4.621, 7.228, 5.351], [2.444, 3.021, 9.727], [8.967, 0.831, 7.03], [3.735, 5.82, 15.346], [5.855, 8.073, 10.192], [2.523, 1.678, 10.658], [7.81, 8.662, 6.647], [7.625, 8.585, 8.281], [8.3, 6.607, 10.453], [3.175, 6.511, 11.154], [6.615, 9.196, 9.359], [8.011, 5.58, 8.074], [2.859, 3.557, 5.613], [8.404, 7.239, 6.119], [7.85, 6.117, 11.941], [5.014, 1.647, 7.089], [6.657, 9.434, 15.118], [9.324, 6.642, 18.132], [6.356, 9.006, 6.015], [0.539, 3.223, 7.81], [4.599, 8.04, 7.814], [5.264, 2.054, 10.965], [9.514, 4.347, 9.952], [6.352, 6.619, 12.295], [5.016, 5.669, 5.765], [3.93, 6.607, 8.241], [7.393, 10.101, 10.464], [1.237, 7.372, 9.079], [2.062, 1.842, 12.176], [9.648, 1.973, 6.082], [4.716, 5.544, 7.343], [1.512, 0.742, 9.882], [10.43, 6.488, 8.798], [6.643, 5.344, 5.681], [5.637, 10.237, 8.604], [2.336, 6.854, 7.998], [2.965, 3.714, 7.224], [6.07, 1.26, 8.236], [3.335, 6.651, 17.786], [5.522, 7.911, 11.763], [10.417, 3.417, 6.292], [4.815, 8.59, 6.285], [9.55, 0.774, 12.028], [9.85, 0.458, 8.325], [10.092, 10.201, 10.955], [8.323, 0.045, 12.81], [4.01, 1.059, 10.65], [1.735, 7.041, 10.605], [3.967, 4.629, 5.018], [7.546, 1.38, 7.588], [0.984, 8.976, 8.89], [6.935, 10.414, 11.992], [3.644, 0.997, 6.5], [3.87, 9.921, 6.07], [9.304, 4.615, 6.061], [7.892, 4.481, 11.967], [1.226, 3.705, 5.309], [9.067, 5.766, 9.293], [9.272, 3.764, 11.444], [8.76, 9.914, 6.242], [3.258, 1.998, 5.253], [0.295, 10.316, 9.467], [6.212, 1.339, 12.056], [6.011, 2.244, 9.535], [8.977, 6.703, 12.954], [10.412, 1.281, 13.358], [2.073, 2.758, 8.177], [8.028, 4.582, 19.885], [2.905, 8.242, 22.199], [8.362, 3.034, 18.671], [-0.156, 4.081, 18.826], [1.152, 7.128, 22.484], [7.801, 9.883, 17.272], [9.452, 5.083, 15.183], [6.496, 5.958, 15.655], [6.129, 1.477, 15.746], [5.913, 9.602, 18.764], [4.318, 1.04, 17.817], [3.077, 3.076, 14.27], [2.904, 0.729, 19.474], [2.94, 7.371, 19.578], [5.182, 4.589, 18.926], [9.903, 9.715, 23.587], [8.152, 3.313, 24.013], [4.651, 3.312, 24.021], [4.621, 1.564, 20.321], [8.155, 0.507, 23.962], [1.155, 8.567, 24.011], [2.764, 2.828, 18.507], [7.762, 3.943, 16.969], [1.851, 0.392, 17.493], [9.902, 8.243, 22.198], [8.152, 8.565, 24.013], [4.652, 5.755, 23.964], [2.904, 4.462, 23.589], [9.9, 0.465, 22.002], [2.905, 9.712, 23.59], [1.15, 5.756, 23.956], [4.734, 7.006, 20.373], [1.149, 0.508, 23.96], [1.029, 3.015, 17.543], [9.862, 5.756, 19.829], [2.904, 9.278, 19.453], [6.403, 9.713, 23.589], [2.905, 2.993, 22.198], [8.151, 1.877, 22.487], [8.158, 7.065, 20.374], [6.399, 2.994, 22.2], [2.904, 0.466, 22.007], [4.653, 8.564, 24.016], [5.026, 5.698, 16.92], [6.397, 5.716, 22.007], [8.392, 2.516, 14.716], [6.4, 8.244, 22.197], [0.531, 2.312, 15.509], [9.902, 5.715, 22.003], [8.151, 7.128, 22.487], [6.401, 4.462, 23.591], [8.258, 5.93, 16.479], [2.253, 0.208, 14.719], [8.23, 8.43, 18.769], [1.239, 6.383, 14.375], [5.677, -0.136, 16.862], [1.156, 3.314, 24.013], [2.904, 5.716, 22.006], [4.656, 0.506, 23.966], [1.475, 4.755, 16.725], [8.154, 5.754, 23.957], [6.383, 5.842, 19.893], [6.459, 0.574, 19.937], [9.904, 2.991, 22.198], [4.653, 7.126, 22.488], [1.154, 1.877, 22.486], [9.904, 4.462, 23.586], [10.05, 9.214, 18.833], [9.871, 0.398, 19.8], [8.251, 1.767, 20.339], [4.652, 1.876, 22.49], [6.401, 0.468, 22.006], [8.79, 7.845, 15.801], [9.818, 1.707, 18.152], [9.484, 0.114, 15.385], [4.177, 4.148, 13.247], [1.144, 1.326, 20.263], [8.224, 9.41, 15.659], [8.07, 9.816, 20.188], [4.018, 9.367, 16.341], [2.363, 9.802, 16.254], [1.856, 1.812, 13.968], [6.709, 3.093, 15.407], [1.103, 6.789, 20.244], [5.998, 9.24, 12.543], [4.997, 3.665, 16.626], [4.698, 2.84, 18.202], [5.783, 3.853, 14.054], [9.146, 2.154, 11.3], [2.13, 6.296, 15.975], [3.94, 7.745, 11.903], [10.257, 5.622, 13.71], [3.145, 5.369, 12.286], [6.549, 2.028, 18.474], [1.63, 8.288, 16.295], [6.669, 6.778, 18.103], [10.43, 4.197, 12.509]]}, "run_times": ["melt and quench of 2 cells with the learned potential PET-MAD, 64 runs (169 atoms): 1,965 to 6,290 s each on 4 vCPUs (AMD EPYC, Intel Xeon).", "r²SCAN relaxation, 128 runs (169 atoms): 113 to 1,026 s each on 16 vCPUs (AMD EPYC, Intel Xeon).", "HSE06 single point, 4 runs (169 atoms): 698 to 1,092 s each on 16 vCPUs (AMD EPYC, Intel Xeon)."]}